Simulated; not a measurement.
{"formula": "ZrSiO4", "space_group": "I4_1/amd", "property": "a dopant's or impurity's charge states, levels and formation energy", "of": {"defect": "Se on O's site"}, "series": ["Guests on O's site in ZrSiO4 (I4_1/amd)", "Se on O's site in different crystals"], "results": {"r²SCAN": {"method": {"name": "r²SCAN supercell at one k-point, searched from several starting structures in PBEsol, corrected for its size, and set against HSE06's band edges, with the energies of the states that are stable or nearly so from a larger supercell of 252 atoms", "program": "VASP 6.6.1 for the supercells and the alignment of the band edges, and our DFT code for the host's permittivities, gap in HSE06 and competing phases, with our own scripts for the search, the relaxations and the size correction", "known_error": "As it's run here, against 16 measured levels of s and p elements on a site (12 in Si or Ge), this method was 0.09 eV off on average, or 7% of the gap (34% at worst), where guessing mid-gap is 31% off. That passed our mark. It gave no value for 2 more. The tests of the method as it's run here weren't blind: the calculation, and our rules for which values count, were refined after results on those cases had been seen, though nothing was fitted to them. Formation energies were checked only for 8 interstitial 3d metals in Si, and were 0.43 eV (16%) from measured ones on average, and mostly too low.", "formation_energies": "They are VASP's, all lowered by 0.13 eV, which is our DFT code's difference from it on single points at a charge of 0, each with its own elements. That is because VASP's PAW files here are lighter. At a charge of +6 the shifted energy still lies about 0.20 eV above our DFT code's."}, "values": {"host_band_gap_in_HSE06_eV": 6.45, "stable_charges": [6, 5, 4, 3, 1, 0], "further_charges_may_be_stable": true, "transition_levels": [{"charges": "+6/+5", "above_valence_band_eV": 0.98, "below_conduction_band_eV": 5.46}, {"charges": "+5/+4", "above_valence_band_eV": 1.15, "below_conduction_band_eV": 5.3}, {"charges": "+4/+3", "above_valence_band_eV": 1.9, "below_conduction_band_eV": 4.54}, {"charges": "+3/+1", "above_valence_band_eV": 2.09, "below_conduction_band_eV": 4.36}, {"charges": "+1/0", "above_valence_band_eV": 2.13, "below_conduction_band_eV": 4.32}], "formation_energy_with_fermi_level_at_valence_band_top_eV": {"+6": -6.51, "+5": -5.52, "+4": -4.38, "+3": -2.47, "+2": -0.33, "+1": 1.71, "0": 3.84}, "formation_energy_with_fermi_level_in_mid_gap_eV": 3.84, "growth_for_these_energies": {"favours_the_defect": "most", "chemical_potentials_from_elements_at_0_K_eV": {"Se": -0.21, "O": -3.58}, "in_equilibrium_with": ["solid ZrSe₂ from the Materials Project", "solid SiO₂ from the Materials Project"]}, "unpaired_electrons": {"+6": 0, "+5": 1, "+4": 0, "+3": 1, "+1": 1, "0": 0}, "capture_of_a_carrier": {"charge_before": 3, "captures": "electron", "zero_phonon_line_eV": 4.3, "relaxation_energy_eV": 0.96, "mean_phonon_energy_meV": 61, "huang_rhys_factor": 15.6, "classical_barrier_to_nonradiative_capture_eV": 2.91, "emission_peak_if_radiative_eV": 3.34, "emission_width_at_300_K_eV": 0.63}}, "bader_charges": {"method": "Bader's partition of r²SCAN's density in our DFT code, on VASP's structures and spins, in units of e. They are usually much smaller than formal charges.", "by_the_cell's_charge": {"+6": {"guest": 2.06, "atom_that_it_replaces": -1.52, "nearest_neighbours": [{"element": "O", "count": 3, "mean_charge": -1.24, "in_the_perfect_crystal": -1.52}]}, "+5": {"guest": 1.46, "atom_that_it_replaces": -1.52, "nearest_neighbours": [{"element": "O", "count": 2, "mean_charge": -1.21, "in_the_perfect_crystal": -1.52}]}, "+4": {"guest": 0.93, "atom_that_it_replaces": -1.52, "nearest_neighbours": [{"element": "O", "count": 2, "mean_charge": -1.23, "in_the_perfect_crystal": -1.52}]}, "+3": {"guest": 0.46, "atom_that_it_replaces": -1.52, "nearest_neighbours": [{"element": "O", "count": 1, "mean_charge": -1.1, "in_the_perfect_crystal": -1.52}]}, "+1": {"guest": -0.67, "atom_that_it_replaces": -1.52, "nearest_neighbours": [{"element": "Zr", "count": 2, "mean_charge": 2.67, "in_the_perfect_crystal": 2.77}, {"element": "Si", "count": 1, "mean_charge": 3.24, "in_the_perfect_crystal": 3.32}]}, "0": {"guest": -1.16, "atom_that_it_replaces": -1.52, "nearest_neighbours": [{"element": "Zr", "count": 2, "mean_charge": 2.65, "in_the_perfect_crystal": 2.77}, {"element": "Si", "count": 1, "mean_charge": 3.23, "in_the_perfect_crystal": 3.32}]}, "−2": {"guest": -0.99, "atom_that_it_replaces": -1.52, "nearest_neighbours": [{"element": "Zr", "count": 2, "mean_charge": 2.6, "in_the_perfect_crystal": 2.77}, {"element": "Si", "count": 1, "mean_charge": 1.95, "in_the_perfect_crystal": 3.32}, {"element": "O", "count": 6, "mean_charge": -1.51, "in_the_perfect_crystal": -1.52}]}}}, "second_code": {"method": "Our DFT code repeated the stable states in r²SCAN as single points on VASP's structures and spins, with its own PAW files and its own energies of the elements. It then searched each for a lower electronic state, with the spin free and the atoms held. The structures, the band edges, any change in a larger supercell and any hydrogen-like estimate are taken from the first calculation, so those aren't checked.", "levels_above_valence_band": {"(+6/+5)": {"VASP_eV": 0.98, "difference_as_percent_of_the_gap": 1.1}, "(+5/+4)": {"VASP_eV": 1.15, "dft_eV": 1.18, "difference_as_percent_of_the_gap": 0.5}, "(+4/+3)": {"VASP_eV": 1.9, "dft_eV": 1.94, "difference_as_percent_of_the_gap": 0.5}, "(+3/+1)": {"VASP_eV": 2.09, "dft_eV": 2.12, "difference_as_percent_of_the_gap": 0.4}, "(+1/0)": {"VASP_eV": 2.13, "dft_eV": 2.14, "difference_as_percent_of_the_gap": 0.1}}, "formation_energy_from_the_elements_in_mid_gap": {"VASP_eV": 7.34, "dft_eV": 7.21, "difference_as_percent": -1.8}, "search_by_charge": {"+6": "It found no state more than 0.05 eV lower.", "+5": "It found no state more than 0.05 eV lower.", "+4": "It found no state more than 0.05 eV lower.", "+3": "It found no state more than 0.05 eV lower.", "+1": "It found no state more than 0.05 eV lower.", "0": "It found no state more than 0.05 eV lower.", "−2": "It found no state more than 0.05 eV lower."}}, "g0w0": {"method": "Our DFT code ran G₀W₀ from r²SCAN, without spin–orbit coupling, on the host's own cell, with a k-mesh of 3×3×3, and on the defect's closed shells, with the supercell's 96 sites and one k-point. A closed shell's quasiparticle gives the level with the atoms held, and our own code corrects that for the cell's size, taking its charge as a point. VASP's energy of the relaxation that follows is added where an electron leaves, and subtracted where one arrives. A level that takes several electrons at once is the mean of its steps. These levels weren't converged in the cell's size or checked against measurements, and a d or f level can depend strongly on the functional from which G₀W₀ starts.", "host's_gap_eV": 7.19, "levels": {"(+6/+5)": {"r²SCAN's_level_as_percent_of_HSE06's_gap": 15, "G₀W₀'s_level_above_its_valence_band_eV": 1.27, "as_percent_of_its_gap": 18, "steps": [{"from_charge": 6, "to_charge": 5, "G₀W₀'s_level_with_the_atoms_held_eV": 3.33, "r²SCAN's_relaxation_energy_eV": 1.97, "change_in_a_larger_supercell_eV": -0.09}]}, "(+5/+4)": {"r²SCAN's_level_as_percent_of_HSE06's_gap": 18, "G₀W₀'s_level_above_its_valence_band_eV": 1.3, "as_percent_of_its_gap": 18, "steps": [{"from_charge": 4, "to_charge": 5, "G₀W₀'s_level_with_the_atoms_held_eV": 0.39, "r²SCAN's_relaxation_energy_eV": 1.01, "change_in_a_larger_supercell_eV": -0.1}]}, "(+4/+3)": {"r²SCAN's_level_as_percent_of_HSE06's_gap": 30, "G₀W₀'s_level_above_its_valence_band_eV": 2.31, "as_percent_of_its_gap": 32, "steps": [{"from_charge": 4, "to_charge": 3, "G₀W₀'s_level_with_the_atoms_held_eV": 4.36, "r²SCAN's_relaxation_energy_eV": 2.07, "change_in_a_larger_supercell_eV": 0.01}]}, "(+3/+1)": {"r²SCAN's_level_as_percent_of_HSE06's_gap": 32, "G₀W₀'s_level_above_its_valence_band_eV": 2.43, "as_percent_of_its_gap": 34, "steps": [{"from_charge": 2, "to_charge": 3, "G₀W₀'s_level_with_the_atoms_held_eV": 1.25, "r²SCAN's_relaxation_energy_eV": 1.26, "change_in_a_larger_supercell_eV": -0.15}, {"from_charge": 2, "to_charge": 1, "G₀W₀'s_level_with_the_atoms_held_eV": 5.42, "r²SCAN's_relaxation_energy_eV": 2.69, "change_in_a_larger_supercell_eV": -0.23}]}, "(+1/0)": {"r²SCAN's_level_as_percent_of_HSE06's_gap": 33, "G₀W₀'s_level_above_its_valence_band_eV": 2.37, "as_percent_of_its_gap": 33, "steps": [{"from_charge": 0, "to_charge": 1, "G₀W₀'s_level_with_the_atoms_held_eV": 1.52, "r²SCAN's_relaxation_energy_eV": 0.85}]}}}}, "HSE06": {"method": {"name": "HSE06 supercell at one k-point, with the atoms relaxed from where r²SCAN left them after a search in PBEsol, and corrected for its size, with r²SCAN's changes of energy in a larger supercell of 252 atoms", "program": "Our DFT code, after the semilocal runs in VASP 6.6.1, with our own scripts for the search, the relaxations and the size correction", "known_error": "As it's run here, against 18 measured levels of s and p elements on a site (13 in Si or Ge), this method was 0.08 eV off on average, or 9% of the gap (36% at worst), and mostly too high, where guessing mid-gap is 32% off. That passed our mark. The tests of the method as it's run here weren't blind: the calculation, and our rules for which values count, were refined after results on those cases had been seen, though nothing was fitted to them."}, "values": {"host_band_gap_eV": 6.46, "stable_charges": null, "transition_levels": [{"charges": "+6/+4", "above_valence_band_eV": 1.18, "below_conduction_band_eV": 5.28}, {"charges": "+4/+3", "above_valence_band_eV": 2.08, "below_conduction_band_eV": 4.38}, {"charges": "+3/+2", "above_valence_band_eV": 2.14, "below_conduction_band_eV": 4.32}, {"charges": "+2/0", "above_valence_band_eV": 2.14, "below_conduction_band_eV": 4.32}, {"charges": "0/-2", "above_valence_band_eV": null, "below_conduction_band_eV": null}]}}, "DD-RSH-CAM": {"method": {"name": "DD-RSH-CAM supercell at one k-point, with the atoms relaxed from where r²SCAN left them after a search in PBEsol, and corrected for its size, with r²SCAN's changes of energy in a larger supercell of 252 atoms", "program": "Our DFT code, after the semilocal runs in VASP 6.6.1, with our own scripts for the search, the relaxations and the size correction", "known_error": "As it's run here, against 16 measured levels of s and p elements on a site (13 in Si or Ge), this method was 0.10 eV off on average, or 10% of the gap (42% at worst), and mostly too high, where guessing mid-gap is 31% off. That passed our mark. It gave no value for 2 more. The tests of the method as it's run here weren't blind: the calculation, and our rules for which values count, were refined after results on those cases had been seen, though nothing was fitted to them."}, "values": {"host_band_gap_eV": 8.0, "stable_charges": null, "transition_levels": [{"charges": "+6/+4", "above_valence_band_eV": 2.28, "below_conduction_band_eV": 5.72}, {"charges": "+4/+3", "above_valence_band_eV": 3.11, "below_conduction_band_eV": 4.89}, {"charges": "+3/0", "above_valence_band_eV": 3.12, "below_conduction_band_eV": 4.88}, {"charges": "0/-2", "above_valence_band_eV": null, "below_conduction_band_eV": null}]}}}, "formation_energy_from_the_elements_in_mid_gap": {"about": "The guest comes from its element at 0 K, and any atom that it replaces returns to its own, so no compound limits their chemical potentials. The Fermi level is in the middle of HSE06's gap, and each method has its own lowest charge there. The elements have r²SCAN's structures and magnetic orders in each method, but for weak moments and moves worth under 0.05 eV, and any change that r²SCAN found in a larger supercell is added in each. Unless it's noted otherwise, the r²SCAN and rev-vdW-DF2 values are VASP's, shifted by our DFT code's difference from it on single points in r²SCAN. The HSE06 value comes from the same code and supercells as its levels, with no dispersion forces. The rev-vdW-DF2 value comes from single points in VASP on r²SCAN's structures and spins, at each charge within 0.5 eV of the lowest in r²SCAN. HSE06's and rev-vdW-DF2's formation energies haven't been checked against measurements.", "r²SCAN": {"program": "VASP, shifted towards our DFT code", "charge": 0, "energy_eV": 7.21}, "HSE06": {"program": "our DFT code", "charge": 0, "energy_eV": 6.96, "by_charge_with_fermi_level_at_valence_band_top_eV": {"+6": -3.9, "+4": -1.54, "+3": 0.54, "+2": 2.68, "0": 6.96}}, "rev-vdW-DF2": {"program": "VASP, shifted towards our DFT code", "charge": 0, "energy_eV": 7.18}, "agreement": {"on_the_sign": "they agree", "spread_eV": 0.25, "spread_as_percent_of_the_mean_size": 4}}, "explaining_quantities": {"about": "These are for the first supercell, and the charges that came out stable, except those whose energy is only an estimate. Each functional relaxes from the last one's structure, and stops once it's predicted to gain under 8 meV more (16 in r²SCAN, after its first step), so distances may be a few hundredths of an Å off its own minimum, or still the last one's. One k-point can split bonds that should be equal, by as much as 6% for a soft centre in a narrow gap, and so a splitting of that size doesn't show a real distortion. A guest's move off its site may be false too. Orbitals are Kohn–Sham ones at the supercell's one k-point, which misses the band edges, and count from that functional's own valence-band top with no correction for the cell's charge, so they aren't transition levels. The nearest atoms needn't all be bonded.", "host_band_edges_on_r²SCAN's_structure_with_the_mean_potentials_aligned": {"r²SCAN": {"valence_band_top_eV": 0.0, "conduction_band_bottom_eV": 5.23}, "HSE06": {"valence_band_top_eV": -0.82, "conduction_band_bottom_eV": 5.63}}, "host_static_permittivity_in_r²SCAN_principal_values": [11.9, 12.6, 12.6], "r²SCAN": {"moments_and_shares": "within VASP's atomic spheres", "nearest_atoms_of_the_replaced_atom_Å": {"Si": [1.62]}, "by_charge": {"+6": {"nearest_atoms_Å": {"O": [1.64, 1.78, 1.84]}, "guest_off_its_site_Å": 1.47, "largest_move_of_a_host_atom_Å": 1.8, "the_cell's_moment_μB": 0, "highest_filled_orbital": {"eV": -0.11, "percent_on_the_guest": 0}, "lowest_empty_orbital": {"eV": 2.93, "percent_on_the_guest": 50}}, "+5": {"nearest_atoms_Å": {"O": [1.66, 1.9]}, "guest_off_its_site_Å": 1.25, "largest_move_of_a_host_atom_Å": 1.82, "the_cell's_moment_μB": 1, "moment_on_the_guest_μB": 0.46, "highest_filled_orbital": {"eV": 0.55, "percent_on_the_guest": 48}, "lowest_empty_orbital": {"eV": 1.93, "percent_on_the_guest": 57}}, "+4": {"nearest_atoms_Å": {"O": [1.71, 2.01]}, "guest_off_its_site_Å": 1.1, "largest_move_of_a_host_atom_Å": 1.85, "the_cell's_moment_μB": 0, "highest_filled_orbital": {"eV": 1.39, "percent_on_the_guest": 59}, "lowest_empty_orbital": {"eV": 3.48, "percent_on_the_guest": 36}}, "+3": {"nearest_atoms_Å": {"O": [1.76]}, "guest_off_its_site_Å": 0.87, "largest_move_of_a_host_atom_Å": 1.94, "the_cell's_moment_μB": 1, "moment_on_the_guest_μB": 0.49, "highest_filled_orbital": {"eV": 1.51, "percent_on_the_guest": 49}, "lowest_empty_orbital": {"eV": 2.45, "percent_on_the_guest": 61}}, "+1": {"nearest_atoms_Å": {"Si": [2.15], "Zr": [2.49, 2.65]}, "guest_off_its_site_Å": 0.51, "largest_move_of_a_host_atom_Å": 0.52, "the_cell's_moment_μB": 1, "moment_on_the_guest_μB": 0.47, "highest_filled_orbital": {"eV": 0.71, "percent_on_the_guest": 41}, "lowest_empty_orbital": {"eV": 1.65, "percent_on_the_guest": 59}}, "0": {"nearest_atoms_Å": {"Si": [2.1], "Zr": [2.43, 2.57]}, "guest_off_its_site_Å": 0.5, "largest_move_of_a_host_atom_Å": 0.44, "the_cell's_moment_μB": 0, "highest_filled_orbital": {"eV": 1.31, "percent_on_the_guest": 57}, "lowest_empty_orbital": {"eV": 5.23, "percent_on_the_guest": 0}}, "-2": {"is_settled": false, "nearest_atoms_Å": {"Zr": [2.44, 2.57], "Si": [2.44], "O": [2.6, 2.77, 2.77, 2.85, 2.93, 2.93]}, "guest_off_its_site_Å": 0.32, "largest_move_of_a_host_atom_Å": 1.05, "the_cell's_moment_μB": 0, "highest_filled_orbital": {"eV": 3.05, "percent_on_the_guest": 0}, "lowest_empty_orbital": {"eV": 5.26, "percent_on_the_guest": 0}}}}, "HSE06": {"moments_and_shares": "Hirshfeld's and Voronoi's, in our DFT code", "nearest_atoms_of_the_replaced_atom_Å": {"Si": [1.62]}, "by_charge": {"+6": {"is_settled": false, "nearest_atoms_Å": {"O": [1.64, 1.76, 1.8]}, "guest_off_its_site_Å": 1.49, "largest_move_of_a_host_atom_Å": 1.81, "the_cell's_moment_μB": 0, "highest_filled_orbital": {"eV": -0.1, "percent_on_the_guest": 0}, "lowest_empty_orbital": {"eV": 4.41, "percent_on_the_guest": 44}}, "+4": {"is_settled": false, "nearest_atoms_Å": {"O": [1.71, 1.96]}, "guest_off_its_site_Å": 1.12, "largest_move_of_a_host_atom_Å": 1.86, "the_cell's_moment_μB": 0, "highest_filled_orbital": {"eV": 1.72, "percent_on_the_guest": 58}, "lowest_empty_orbital": {"eV": 4.78, "percent_on_the_guest": 28}}, "+3": {"is_settled": false, "nearest_atoms_Å": {"O": [1.73]}, "guest_off_its_site_Å": 0.9, "largest_move_of_a_host_atom_Å": 1.95, "the_cell's_moment_μB": 1, "moment_on_the_guest_μB": 0.65, "highest_filled_orbital": {"eV": 1.86, "percent_on_the_guest": 50}, "lowest_empty_orbital": {"eV": 3.67, "percent_on_the_guest": 60}}, "+2": {"is_settled": false, "nearest_atoms_Å": {"O": [1.82]}, "guest_off_its_site_Å": 0.72, "largest_move_of_a_host_atom_Å": 1.8, "the_cell's_moment_μB": 0, "highest_filled_orbital": {"eV": 1.95, "percent_on_the_guest": 52}, "lowest_empty_orbital": {"eV": 5.36, "percent_on_the_guest": 30}}, "0": {"is_settled": false, "nearest_atoms_Å": {"Si": [2.1], "Zr": [2.44, 2.58]}, "guest_off_its_site_Å": 0.49, "largest_move_of_a_host_atom_Å": 0.44, "the_cell's_moment_μB": 0, "highest_filled_orbital": {"eV": 1.72, "percent_on_the_guest": 58}, "lowest_empty_orbital": {"eV": 6.46, "percent_on_the_guest": 1}}, "-2": {"is_settled": false, "nearest_atoms_Å": {"Si": [2.44], "Zr": [2.44, 2.56], "O": [2.59, 2.76, 2.76, 2.85, 2.92, 2.92]}, "guest_off_its_site_Å": 0.33, "largest_move_of_a_host_atom_Å": 1.05, "the_cell's_moment_μB": 0, "highest_filled_orbital": {"eV": 3.37, "percent_on_the_guest": 0}, "lowest_empty_orbital": {"eV": 6.49, "percent_on_the_guest": 0}}}}, "DD-RSH-CAM": {"moments_and_shares": "Hirshfeld's and Voronoi's, in our DFT code", "nearest_atoms_of_the_replaced_atom_Å": {"Si": [1.62]}, "by_charge": {"+6": {"is_settled": false, "nearest_atoms_Å": {"O": [1.62, 1.74, 1.76]}, "guest_off_its_site_Å": 1.53, "largest_move_of_a_host_atom_Å": 1.82, "the_cell's_moment_μB": 0, "highest_filled_orbital": {"eV": -0.08, "percent_on_the_guest": 0}, "lowest_empty_orbital": {"eV": 6.26, "percent_on_the_guest": 41}}, "+4": {"is_settled": false, "nearest_atoms_Å": {"O": [1.69, 1.9]}, "guest_off_its_site_Å": 1.15, "largest_move_of_a_host_atom_Å": 1.87, "the_cell's_moment_μB": 0, "highest_filled_orbital": {"eV": 2.2, "percent_on_the_guest": 61}, "lowest_empty_orbital": {"eV": 6.36, "percent_on_the_guest": 25}}, "+3": {"is_settled": false, "nearest_atoms_Å": {"O": [1.73]}, "guest_off_its_site_Å": 0.91, "largest_move_of_a_host_atom_Å": 1.96, "the_cell's_moment_μB": 1, "moment_on_the_guest_μB": 0.68, "highest_filled_orbital": {"eV": 2.24, "percent_on_the_guest": 53}, "lowest_empty_orbital": {"eV": 5.18, "percent_on_the_guest": 61}}, "0": {"is_settled": false, "nearest_atoms_Å": {"Si": [2.1], "Zr": [2.45, 2.57]}, "guest_off_its_site_Å": 0.38, "largest_move_of_a_host_atom_Å": 0.46, "the_cell's_moment_μB": 0, "highest_filled_orbital": {"eV": 2.21, "percent_on_the_guest": 62}, "lowest_empty_orbital": {"eV": 8.0, "percent_on_the_guest": 1}}, "-2": {"is_settled": false, "nearest_atoms_Å": {"Zr": [2.44, 2.56], "Si": [2.45], "O": [2.6, 2.79, 2.79, 2.84, 2.92, 2.92]}, "guest_off_its_site_Å": 0.3, "largest_move_of_a_host_atom_Å": 1.04, "the_cell's_moment_μB": 0, "highest_filled_orbital": {"eV": 3.86, "percent_on_the_guest": 0}, "lowest_empty_orbital": {"eV": 8.02, "percent_on_the_guest": 0}}}}}, "structure": {"host": {"relaxed_in": "r²SCAN", "relaxed_by": "our DFT code", "origin_choice": 2, "cell": {"a": 6.623, "c": 5.988}, "sites": [["Zr", "4a", 0, 0.75, 0.125], ["Si", "4b", 0, 0.25, 0.375], ["O", "16h", 0, 0.066, 0.1958]], "starting_structure": "a measured one from the Crystallography Open Database"}, "defect_in_r²SCAN": {"supercell_vectors_Å": [[6.623, -6.623, 5.988], [6.623, 6.623, 5.988], [-6.623, -6.623, 5.988]], "the_16_nearest_atoms_from_the_guest_by_charge_Å": {"+6": [["O", -0.1, 1.02, 1.29], ["O", -1.76, -0.05, -0.27], ["O", -0.05, -1.69, 0.73], ["O", -0.74, 1.25, -2.2], ["Si", -2.09, 1.33, -1.32], ["O", -0.82, -2.14, -1.64], ["O", 1.41, 2.34, -0.91], ["Si", 1.3, -2.05, 1.78], ["Zr", 1.31, -2.38, -1.38], ["O", 2.48, 1.33, 1.37], ["O", 2.35, -2.07, 0.56], ["O", -2.19, -0.89, 2.13], ["Zr", -2.26, 1.25, 1.87], ["O", -2.18, 2.36, -0.11], ["Zr", -2.26, -2.29, 0.26], ["O", 1.33, -0.84, 2.82]], "+5": [["O", -0.42, 0.95, 1.3], ["O", -0.33, -1.77, 0.62], ["O", -2.41, -0.14, -0.28], ["O", 1.02, 2.21, -0.94], ["O", 2.15, 1.27, 1.32], ["O", -1.18, 1.11, -2.36], ["Si", 0.96, -2.17, 1.7], ["Zr", 0.94, -2.47, -1.42], ["Si", -2.46, 1.12, -1.34], ["O", -1.19, -2.24, -1.72], ["O", 1.01, -0.95, 2.75], ["O", 2.04, -2.26, 0.51], ["Si", 2.17, 2.36, 0.17], ["Zr", -2.59, 1.11, 1.71], ["Zr", 0.87, 1.17, -2.98], ["O", -2.46, 2.29, -0.22]], "+4": [["O", -0.57, 0.88, 1.36], ["O", -0.51, -1.85, 0.62], ["O", 0.82, 2.17, -0.88], ["O", 2.0, 1.33, 1.43], ["O", -2.8, -0.19, -0.24], ["Si", 0.74, -2.21, 1.72], ["Zr", 0.72, -2.48, -1.35], ["O", -1.44, 1.07, -2.39], ["Si", 1.98, 2.35, 0.22], ["O", 0.83, -1.01, 2.79], ["O", 1.86, -2.4, 0.57], ["Si", -2.67, 1.05, -1.3], ["O", -1.41, -2.28, -1.69], ["Zr", 0.63, 1.12, -2.93], ["O", 0.65, -1.03, -3.09], ["Zr", -2.74, 1.05, 1.71]], "+3": [["O", -0.65, 0.76, 1.45], ["O", 0.82, 2.37, -0.72], ["O", 1.88, 1.23, 1.58], ["O", -2.77, -0.27, -0.03], ["Zr", 0.54, -2.54, -1.0], ["O", -0.72, -2.54, 0.92], ["Zr", 0.5, 1.07, -2.65], ["O", -1.59, 1.07, -2.2], ["Si", 1.9, 2.35, 0.44], ["O", 0.51, -1.09, -2.83], ["O", 1.75, -2.46, 0.86], ["Si", -2.78, 0.99, -1.08], ["Si", 0.54, -2.41, 1.95], ["O", -1.54, -2.36, -1.46], ["O", 0.59, -1.14, 2.97], ["O", 2.55, 0.8, -2.1]], "+1": [["Si", -0.46, 1.79, 1.1], ["Zr", -0.52, -2.33, -0.7], ["Zr", -0.45, 1.36, -2.23], ["O", 2.66, 0.11, 0.42], ["O", -0.48, -0.81, -2.56], ["O", -0.56, 2.67, -0.21], ["O", 0.79, -2.27, 1.35], ["O", 1.65, 1.45, -1.74], ["O", 1.59, -2.11, -1.06], ["O", 0.78, 1.74, 2.12], ["O", -1.66, -2.08, 1.27], ["O", -1.7, 1.52, 2.04], ["Si", -0.45, -2.04, 2.36], ["Si", 2.84, 1.35, -0.63], ["O", -2.5, 1.28, -1.67], ["O", -2.56, -2.0, -1.04]], "0": [["Si", -0.48, 1.7, 1.13], ["Zr", -0.54, -2.28, -0.65], ["Zr", -0.45, 1.35, -2.14], ["O", -0.49, -0.81, -2.53], ["O", -0.57, 2.69, -0.13], ["O", 0.79, -2.27, 1.41], ["O", 1.69, 1.46, -1.71], ["O", 1.6, -2.14, -1.0], ["O", 0.75, 1.73, 2.18], ["O", 2.89, 0.11, 0.5], ["O", -1.69, -2.11, 1.34], ["O", -1.72, 1.54, 2.12], ["Si", -0.46, -2.03, 2.41], ["Si", 2.86, 1.34, -0.58], ["O", -2.53, 1.31, -1.65], ["O", -2.58, -2.02, -1.0]], "-2, not settled": [["Zr", 0.0, -2.3, -0.81], ["Si", 0.01, 2.16, 1.15], ["Zr", 0.01, 1.21, -2.26], ["O", 0.01, 2.56, -0.46], ["O", -1.25, 1.42, 2.02], ["O", 1.26, 1.42, 2.02], ["O", 0.0, -0.95, -2.69], ["O", 1.25, -2.35, 1.23], ["O", -1.24, -2.35, 1.23], ["O", -2.12, 1.24, -1.85], ["O", 2.12, 1.24, -1.85], ["Si", 0.0, -2.23, 2.25], ["O", -2.09, -2.22, -1.17], ["O", 2.1, -2.22, -1.17], ["O", -3.27, -0.03, 0.33], ["O", 3.28, -0.03, 0.33]]}}}, "notes": {"on all the methods": ["Charges from +6 to −2 were calculated, in a supercell of 96 atoms whose images lie 11.1 Å apart. There, at one mean-value k-point, away from Γ, VASP relaxed 163 defect structures with PBEsol, and then, with r²SCAN, the best at each charge that the defect held. A relaxation stops, often at its first step in the second functional, once it is predicted to gain under 4 meV more in the first or 8 meV in the second (16 after its first step), and that gain is counted. One that runs out of steps may have up to 50 meV left. The size correction (after Kumagai and Oba) uses a static permittivity of 11.9 to 12.6 by axis. Of the structures in PBEsol, 100 began from random distortions, at charges of +6, +5, +4, +3, +2, +1, 0, −1 and −2, and 13 of these came to no usable end. Where PBEsol left other forms near the best there, the lowest few were relaxed in r²SCAN too. Last, twelve in PBEsol began from the best structure of a nearby charge, which led to a lower state at a charge of +4, +3 and +2. That stage, with its finds carried to nearby charges, lowered the first supercell's own state by 0.97 eV at +4, 1.00 eV at +3 and 0.30 eV at +2. Since the first supercell's size can decide between close structures, one more of them, at a charge of +6, was relaxed in r²SCAN in a larger one too. No clearly lower state came of that.", "No charge more positive than +6 was calculated, though it may reach one, so a level may be missing, and the formation energy too high.", "An electron that might trap itself beside it wasn't sought.", "Only the nearest neighbours are listed, so longer bonds may be left out.", "Every value leaves out spin–orbit coupling, which in r²SCAN hardly changes the host's gap.", "The host was relaxed with its symmetry kept. On a coarser k-mesh that both codes took, VASP's gap with the supercell's PAW files differs from our DFT code's in HSE06 by +0.007 eV (+0.1%), and in DD-RSH-CAM by +0.024 eV (+0.3%).", "DD-RSH-CAM's share of exact exchange comes from the electronic permittivity in r²SCAN, and wasn't made self-consistent. Fitted to the screening in the random-phase approximation on r²SCAN's bands, its inverse range is 1.47 Å⁻¹.", "The search can still miss a lower structure. In 91 settled defects of a random sample, twelve further random starting structures at each charge that they held lowered the least energy at some Fermi level by over 0.1 eV in 11, in r²SCAN's first supercell. The median of those falls was 0.4 eV (17% of the gap), and the largest 1.9 eV. Counting unstable charges too, 27 of 424 states fell by over 0.1 eV. This record's values include no such further random structures.", "At a charge of +2, the search's last stage replaced its earlier state, for a gain of under 0.5 eV. That earlier state could still be the lower in a larger supercell or a hybrid.", "To scale any error here, 0.1 eV is 1.6% of this crystal's gap in HSE06. The tests and other runs of ours that the methods' notes cite mostly used earlier builds of the programs."], "on r²SCAN": ["Aligned by the mean electrostatic potential, HSE06's valence-band top lies 0.82 eV below r²SCAN's, and its conduction-band bottom 0.40 eV above r²SCAN's, whose gap is 5.23 eV with the supercell's settings. Unless it is said below, a deep level stays put while those edges move, so its depth changes by that edge's shift.", "With r²SCAN, VASP also relaxed the states that are stable or nearly so in a larger supercell, of 252 atoms whose images lie 14.5 Å apart, and corrected them likewise. That changed their energies by +0.39 eV at +6, +0.31 eV at +5, +0.21 eV at +4, +0.22 eV at +3, +0.07 eV at +2, −0.16 eV at +1, −0.16 eV at 0, −0.14 eV at −1 and −0.10 eV at −2. The results include those changes, while the structures and the relaxation that follows a capture are the first cell's. Any other charge takes the change of the nearest one that was repeated. Counting from the valence-band top, the first cell alone gave (+6/+5) at 1.07 eV; (+5/+4) at 1.25 eV; (+4/+3) at 1.89 eV; (+3/0) at 2.23 eV; (0/−2) at 5.70 eV. Not all of that is settled. A still larger cell might move (+5/+4), (+3/+1) and the formation energy by up to as much again, either way.", "The level (+3/+1) takes more than one electron at once, but there the charge +2 lies 0.05 eV higher, so near that a negative U isn't shown.", "At a charge of 0, it has 1 Si at 2.10 Å and 2 Zr at 2.43 to 2.57 Å, where O had 1 Si at 1.62 Å and 2 Zr at 2.14 to 2.27 Å, and lies 0.5 Å off the site. At a charge of +1, with one unpaired electron and 61% of the atoms' spin on one Se, it has 1 Si at 2.15 Å and 2 Zr at 2.49 to 2.65 Å, where O had 1 Si at 1.62 Å and 2 Zr at 2.14 to 2.27 Å, and lies 0.5 Å off the site. At a charge of −2, it has 2 Zr at 2.44 to 2.57 Å, 1 Si at 2.44 Å and 6 O at 2.60 to 2.93 Å, where O had 1 Si at 1.62 Å, 2 Zr at 2.14 to 2.27 Å and 6 O at 2.44 to 2.85 Å, and lies 0.3 Å off the site, and one Si atom has moved 1.1 Å away from the defect's site. At a charge of +3, with one unpaired electron and 65% of the atoms' spin on one Se, it has 1 O at 1.76 Å, where O had 1 Si at 1.62 Å and 2 Zr at 2.14 to 2.27 Å (of which 2 Zr are now 2.79 to 2.91 Å away and 1 Si is now 3.06 Å away), and lies 0.9 Å off the site, and one Si atom has moved 1.9 Å away from the defect's site. At a charge of +4, it has 2 O at 1.71 to 2.01 Å, where O had 1 Si at 1.62 Å and 2 Zr at 2.14 to 2.27 Å (of which 2 Zr are now 2.91 to 3.20 Å away and 1 Si is now 3.08 Å away), and lies 1.1 Å off the site, and one Si atom has moved 1.9 Å away from the defect's site.", "At a charge of +3 the defect can capture an electron from the conduction-band bottom, which frees 4.30 eV. The atoms then move, by 4.4 amu^½ Å in mass-weighted distance, and give 0.96 eV to phonons, so the emission peaks at 3.34 eV. Of that relaxation, 0.29 eV is the correction for the cell's size, mostly for the ions' polarisation beyond it. The motion and its forces are only those within the cell. By the forces that set off that motion, the phonons' mean energy is 61 meV, and so the Huang–Rhys factor is 16. That makes the band 0.57 eV wide at half its height in the cold, and 0.63 eV at 300 K. The two states' parabolas cross 2.9 eV up, which is the classical barrier to capture without light. Any error in HSE06's gap passes into these energies. This capture is at the level (+3/+2), 2.14 eV above the valence-band top and 4.30 eV below the conduction-band bottom. That isn't among the levels above, since the state at a charge of +2 misses being stable by 0.05 eV where it comes nearest. In that state, it has 1 O at 1.84 Å, where O had 1 Si at 1.62 Å and 2 Zr at 2.14 to 2.27 Å (of which 2 Zr are now 2.68 to 2.82 Å away and 1 Si is now 2.66 Å away), and lies 0.7 Å off the site, and one Si atom has moved 1.8 Å away from the defect's site. Stiff modes rule the phonons' mean energy, so the Huang–Rhys factor is a lower bound. The electron is taken from its band's edge, though by this method it first traps itself in this crystal, by 0.57 eV, which would lower the zero-phonon line by as much. In our tests of an earlier version of this method in GaN, emission peaks were 0.15 to 0.9 eV too low, or 4 to 26% of its gap.", "At a charge of +6 the correction for the cell's size is 5.5 eV. It takes the charge as a point, and hasn't been tested here at so high a charge, so what rests on that state is less sure than usual.", "At a charge of −2, but for the move of the conduction-band bottom to HSE06's, electrons are bound hardly more deeply than in the perfect crystal, if at all, and may lie on the host. So that charge isn't counted. Whether a charge more negative than 0 is stable isn't known, since that turns on an energy that this method can't give.", "These numbers aren't settled, and are only for information. With the Fermi level at the valence-band top, the formation energy came out at 9.96 eV at a charge of −1 and 15.29 eV at −2. Counted from the valence-band top, the runs put the level (0/−2) at 5.72 eV.", "O₂ is taken as no richer than at 1000 K and 1 bar, and all else is at 0 K. With the Fermi level less than 1.10 eV above the valence-band top its energy is below zero, so it would form until it had pushed the Fermi level back.", "The size correction reaches 5.5 eV in the first supercell, so the energy at a charge of +6, +5 and +4 is less sure. The charge +5 is stable by only 0.08 eV, which is within this method's error, so it may not be stable at all. Its structure at a charge of +6 and +5 isn't described here, and may differ by bonds that are broken or made. HSE06 often makes so wide a gap too narrow, by a few tenths of an eV or, in the widest, by over 2 eV, so levels may lie further from one edge or both than is given, and one just inside the true gap may be missed. The edges' error also passes into the formation energies of charged states, and of those with a shallow or localised carrier.", "The chemical potentials rest on energies at 0 K in r²SCAN, by our DFT code, of the elements, the host and any competing phases, each relaxed within its symmetry and searched for lower magnetic states in small cells. Those phases were picked from lists of known and predicted crystals by earlier calculations and learned potentials' estimates, so one may have been missed. Unmeasured cells that seem to be only the host with a little of the guest weren't counted.", "The formation energy depends only on the difference between the two chemical potentials, and other pairs may give the same.", "Between the charges 0 and −2 this Se's Bader charge changes by only 0.17 e, so the carriers that make that difference probably lie mostly on the host's atoms."], "on HSE06": ["Our DFT code then relaxed the perfect cell and nine of the defect's structures in HSE06, on the same lattice. The perfect cell's atoms moved by up to 0.01 Å, which gained 0.01 eV, and the defect's structures were given the same moves beforehand. The valence-band top and the gap of 6.46 eV are HSE06's by our DFT code for the crystal's own cell, whose atoms were relaxed likewise, but on a k-mesh and with its symmetry kept. That widened the gap by 0.01 eV.", "The study in r²SCAN has these doubts. At a charge of −2, but for the move of the conduction-band bottom to HSE06's, electrons are bound hardly more deeply than in the perfect crystal, if at all, and may lie on the host. So that charge isn't counted. Whether a charge more negative than 0 is stable isn't known, since that turns on an energy that this method can't give. The hybrid started only from its structures, so a level beside a charge of −2 isn't settled here either.", "At each structure's end our DFT code searched for a lower electronic state, with the net spin free. The atoms were held in that search, so it can miss a state that is lower only once they have moved. For the states that count it found none more than 0.03 eV lower.", "With r²SCAN, VASP also relaxed the states that are stable or nearly so in a larger supercell, of 252 atoms whose images lie 14.5 Å apart, and corrected them likewise. That changed their energies by +0.39 eV at +6, +0.31 eV at +5, +0.21 eV at +4, +0.22 eV at +3, +0.07 eV at +2, −0.16 eV at +1, −0.16 eV at 0, −0.14 eV at −1 and −0.10 eV at −2. HSE06 wasn't run in that cell, and its energies at those charges are given the same changes. A still larger cell might move a level by up to as much again, either way. Any other charge takes the change of the nearest one that was repeated.", "As the Fermi level rises through the gap, the defect's charge seems to go from +6 to +4, then +3, then +2, then 0, then −2. (+6/+4) lies 1.18 eV above the valence-band top and 5.28 eV below the conduction-band bottom. It takes more than one electron at once, but there the charge +5 lies 0.06 eV higher, so near that a negative U isn't shown. (+4/+3) lies 2.08 eV above the valence-band top and 4.38 eV below the conduction-band bottom. (+3/+2) lies 2.14 eV above the valence-band top and 4.32 eV below the conduction-band bottom. (+2/0) lies 2.14 eV above the valence-band top and 4.32 eV below the conduction-band bottom. It takes more than one electron at once, but there the charge +1 lies 0.06 eV higher, so near that a negative U isn't shown. (0/−2) isn't settled, and came out 5.75 eV above the valence-band top and 0.70 eV below the conduction-band bottom. It takes more than one electron at once (negative U), and there the charge −1 lies 0.51 eV higher.", "Counting from the valence-band top, the study from r²SCAN's energies, in HSE06's gap of 6.45 eV on r²SCAN's structure, has (+6/+5) at 0.99 eV; (+5/+4) at 1.15 eV; (+4/+3) at 1.90 eV; (+3/+1) at 2.09 eV; (+1/0) at 2.13 eV; (0/−2) at 5.72 eV. Not all of that study's levels are settled.", "At a charge of 0, it has 1 Si at 2.10 Å and 2 Zr at 2.44 to 2.58 Å, where O had 1 Si at 1.62 Å and 2 Zr at 2.14 to 2.27 Å, and lies 0.5 Å off the site. At a charge of +2, it has 1 O at 1.82 Å, where O had 1 Si at 1.62 Å and 2 Zr at 2.14 to 2.27 Å (of which 2 Zr are now 2.71 to 2.85 Å away and 1 Si is now 2.67 Å away), and lies 0.7 Å off the site, and one Si atom has moved 1.8 Å away from the defect's site. At a charge of −2, it has 2 Zr at 2.44 to 2.56 Å, 1 Si at 2.44 Å and 6 O at 2.59 to 2.92 Å, where O had 1 Si at 1.62 Å, 2 Zr at 2.14 to 2.27 Å and 6 O at 2.43 to 2.85 Å, and lies 0.3 Å off the site, and one Si atom has moved 1.0 Å away from the defect's site. At a charge of +3, with one unpaired electron and 65% of the atoms' spin on one Se, it has 1 O at 1.73 Å, where O had 1 Si at 1.62 Å and 2 Zr at 2.14 to 2.27 Å (of which 2 Zr are now 2.81 to 2.93 Å away and 1 Si is now 3.06 Å away), and lies 0.9 Å off the site, and one Si atom has moved 2.0 Å away from the defect's site. At a charge of +4, it has 2 O at 1.71 to 1.96 Å, where O had 1 Si at 1.62 Å and 2 Zr at 2.14 to 2.27 Å (of which 2 Zr are now 2.92 to 3.25 Å away and 1 Si is now 3.09 Å away), and lies 1.1 Å off the site, and one Si atom has moved 1.9 Å away from the defect's site.", "The defect's own relaxation in HSE06 gained 0.06 eV at +6, 0.06 eV at +5, 0.05 eV at +4, 0.03 eV at +3, 0.03 eV at +2, 0.03 eV at +1, 0.03 eV at 0, 0.01 eV at −1 and 0.01 eV at −2.", "The following capture's numbers are only for information, and aren't settled, since one of its two states isn't counted as stable. At a charge of +2 the defect can capture an electron from the conduction-band bottom, which frees 4.26 eV. The atoms then move, by 12.7 amu^½ Å in mass-weighted distance, and give 2.78 eV to phonons, so the emission peaks at 1.48 eV. Of that relaxation, 0.28 eV is the correction for the cell's size, mostly for the ions' polarisation beyond it. The motion and its forces are only those within the cell. Any error in HSE06's gap passes into these energies. So this capture's relaxation may include a step from one well to another, which one pair of parabolas doesn't describe, and no phonon energy, Huang–Rhys factor, barrier or width is given. This capture is at the level (+2/+1), 2.20 eV above the valence-band top and 4.26 eV below the conduction-band bottom. That isn't among the levels above, since the state at a charge of +1 misses being stable by 0.06 eV where it comes nearest. In that state, with one unpaired electron and 63% of the atoms' spin on one Se, it has 1 Si at 2.16 Å and 2 Zr at 2.50 to 2.65 Å, where O had 1 Si at 1.62 Å and 2 Zr at 2.14 to 2.27 Å, and lies 0.5 Å off the site.", "At a charge of +6 the correction for the cell's size is 4.3 eV. It takes the charge as a point, and hasn't been tested here at so high a charge, so what rests on that state is less sure than usual.", "The charge +3 is stable by only 0.03 eV, which is within this method's error, so it may not be stable at all. HSE06 often makes so wide a gap too narrow, by a few tenths of an eV or, in the widest, by over 2 eV, so levels may lie further from one edge or both than is given, and one just inside the true gap may be missed."], "on DD-RSH-CAM": ["Our DFT code then relaxed the perfect cell and nine of the defect's structures in DD-RSH-CAM, on the same lattice. The perfect cell's atoms moved by up to 0.01 Å, which gained 0.12 eV, and the defect's structures were given the same moves beforehand. The valence-band top and the gap of 8.00 eV are DD-RSH-CAM's by our DFT code for the crystal's own cell, whose atoms were relaxed likewise, but on a k-mesh and with its symmetry kept. That narrowed the gap by 0.01 eV. DD-RSH-CAM's share of exact exchange falls from 100% at short range to 26% at long range, which is the inverse of the crystal's electronic permittivity, and is half way between at 0.3 Å. Where a band edge is made of d levels whose shell isn't full, DD-RSH-CAM's gap can be far too wide: by 1 to 3 eV in the monoxides from MnO to NiO (Liu et al., 2020, J. Phys.: Condens. Matter 32, 015502). In our tests it is 0.7 eV too wide in TiO₂, whose shell is empty, and in LiCoO₂, whose cobalt has no moment, it is 6.5 eV where HSE06 gives 4.2.", "The study in r²SCAN has these doubts. At a charge of −2, but for the move of the conduction-band bottom to HSE06's, electrons are bound hardly more deeply than in the perfect crystal, if at all, and may lie on the host. So that charge isn't counted. Whether a charge more negative than 0 is stable isn't known, since that turns on an energy that this method can't give. The hybrid started only from its structures, so a level beside a charge of −2 isn't settled here either.", "At each structure's end our DFT code searched for a lower electronic state, with the net spin free. The atoms were held in that search, so it can miss a state that is lower only once they have moved. For the states that count it found none more than 0.03 eV lower.", "With r²SCAN, VASP also relaxed the states that are stable or nearly so in a larger supercell, of 252 atoms whose images lie 14.5 Å apart, and corrected them likewise. That changed their energies by +0.39 eV at +6, +0.31 eV at +5, +0.21 eV at +4, +0.22 eV at +3, +0.07 eV at +2, −0.16 eV at +1, −0.16 eV at 0, −0.14 eV at −1 and −0.10 eV at −2. DD-RSH-CAM wasn't run in that cell, and its energies at those charges are given the same changes. A still larger cell might move a level by up to as much again, either way. Any other charge takes the change of the nearest one that was repeated.", "As the Fermi level rises through the gap, the defect's charge seems to go from +6 to +4, then +3, then 0, then −2. (+6/+4) lies 2.28 eV above the valence-band top and 5.72 eV below the conduction-band bottom. It takes more than one electron at once (negative U), and there the charge +5 lies 0.14 eV higher. (+4/+3) lies 3.11 eV above the valence-band top and 4.89 eV below the conduction-band bottom. (+3/0) lies 3.12 eV above the valence-band top and 4.88 eV below the conduction-band bottom. It takes more than one electron at once, but there the charge +2 lies 0.03 eV higher and +1 lies 0.08 eV higher, so near that a negative U isn't shown. (0/−2) isn't settled, and came out 6.90 eV above the valence-band top and 1.09 eV below the conduction-band bottom. It takes more than one electron at once (negative U), and there the charge −1 lies 0.50 eV higher.", "Counting from the valence-band top, the study from r²SCAN's energies, in HSE06's gap of 6.4 eV, has (+6/+5) at 0.99 eV; (+5/+4) at 1.15 eV; (+4/+3) at 1.90 eV; (+3/+1) at 2.09 eV; (+1/0) at 2.13 eV; (0/−2) at 5.72 eV. That puts (+6/+5) 5.46 eV, (+5/+4) 5.30 eV, (+4/+3) 4.54 eV, (+3/+1) 4.36 eV, (+1/0) 4.31 eV and (0/−2) 0.72 eV below HSE06's conduction-band bottom. Not all of that study's levels are settled.", "At a charge of 0, it has 1 Si at 2.10 Å and 2 Zr at 2.45 to 2.57 Å, where O had 1 Si at 1.62 Å and 2 Zr at 2.15 to 2.27 Å, and lies 0.4 Å off the site. At a charge of −2, it has 2 Zr at 2.44 to 2.56 Å, 1 Si at 2.45 Å and 6 O at 2.60 to 2.92 Å, where O had 1 Si at 1.62 Å, 2 Zr at 2.15 to 2.27 Å and 6 O at 2.41 to 2.85 Å, and lies 0.3 Å off the site, and one Si atom has moved 1.0 Å away from the defect's site. At a charge of +3, with one unpaired electron and 68% of the atoms' spin on one Se, it has 1 O at 1.73 Å, where O had 1 Si at 1.62 Å and 2 Zr at 2.15 to 2.27 Å (of which 2 Zr are now 2.84 to 2.95 Å away and 1 Si is now 3.07 Å away), and lies 0.9 Å off the site, and one Si atom has moved 2.0 Å away from the defect's site. At a charge of +4, it has 2 O at 1.69 to 1.90 Å, where O had 1 Si at 1.62 Å and 2 Zr at 2.15 to 2.27 Å (of which 2 Zr are now 2.95 to 3.31 Å away and 1 Si is now 3.12 Å away), and lies 1.2 Å off the site, and one Si atom has moved 1.9 Å away from the defect's site. At a charge of +6, it has 3 O at 1.62 to 1.76 Å, where O had 1 Si at 1.62 Å and 2 Zr at 2.15 to 2.27 Å (of which 2 Zr are now 3.10 to 3.53 Å away and 1 Si is now 3.57 Å away), and lies 1.5 Å off the site, and one Si atom has moved 1.8 Å away from the defect's site.", "The defect's own relaxation in DD-RSH-CAM gained 0.24 eV at +6, 0.19 eV at +5, 0.17 eV at +4, 0.09 eV at +3, 0.11 eV at +2, 0.09 eV at +1, 0.07 eV at 0, 0.03 eV at −1 and 0.03 eV at −2.", "The following capture's numbers are only for information, and aren't settled, since one of its two states isn't counted as stable. At a charge of +3 the defect can capture an electron from the conduction-band bottom, which frees 4.85 eV. Of that relaxation, 0.29 eV is the correction for the cell's size, mostly for the ions' polarisation beyond it. The motion and its forces are only those within the cell. By the forces that set off that motion, the phonons' mean energy is 64 meV, and so the Huang–Rhys factor is 16. That makes the band 0.62 eV wide at half its height in the cold, and 0.67 eV at 300 K. The two states' parabolas cross 3.4 eV up, which is the classical barrier to capture without light. Any error in DD-RSH-CAM's gap passes into these energies. This capture is at the level (+3/+2), 3.14 eV above the valence-band top and 4.85 eV below the conduction-band bottom. That isn't among the levels above, since the state at a charge of +2 misses being stable by 0.03 eV where it comes nearest. In that state, it has 1 O at 1.82 Å, where O had 1 Si at 1.62 Å and 2 Zr at 2.15 to 2.27 Å (of which 2 Zr are now 2.71 to 2.84 Å away and 1 Si is now 2.74 Å away), and lies 0.7 Å off the site, and one Si atom has moved 1.8 Å away from the defect's site.", "At a charge of +6 the correction for the cell's size is 4.3 eV. It takes the charge as a point, and hasn't been tested here at so high a charge, so what rests on that state is less sure than usual."]}, "run_times": ["HSE06 single point, with a search for lower states, in our DFT code, 2 runs (96 atoms): 385 to 509 s each on 8 vCPUs (AMD EPYC).", "HSE06 relaxation, with a search for lower states, in our DFT code, 11 runs (96 atoms): 219 to 2,424 s each on 8 vCPUs (AMD EPYC, Intel Xeon).", "HSE06 band edges of the host in our DFT code (12 atoms): 14 s on 16 vCPUs (AMD EPYC).", "HSE06 relaxation of the host's own cell in our DFT code (12 atoms): 37 s on 8 vCPUs (Intel Xeon).", "HSE06 band edges of the host in our DFT code (12 atoms): 145 s on 8 vCPUs (Intel Xeon).", "DD-RSH-CAM single point, with a search for lower states, in our DFT code, 2 runs (96 atoms): 680 to 826 s each on 8 vCPUs (AMD EPYC, Intel Xeon).", "DD-RSH-CAM relaxation, with a search for lower states, in our DFT code, 10 runs (96 atoms): 500 to 3,448 s each on 8 vCPUs (AMD EPYC, Intel Xeon).", "DD-RSH-CAM band edges of the host in our DFT code (12 atoms): 18 s on 16 vCPUs (AMD EPYC).", "DD-RSH-CAM relaxation of the host's own cell in our DFT code (12 atoms): 68 s on 8 vCPUs (AMD EPYC).", "DD-RSH-CAM band edges of the host in our DFT code (12 atoms): 216 s on 8 vCPUs (Intel Xeon).", "HSE06 single point of a reference in our DFT code, 2 runs (2 to 3 atoms): 10 to 26 s each on 8 vCPUs (AMD EPYC).", "r²SCAN single point, with a search for lower states, in our DFT code, 8 runs (96 atoms): 43 to 294 s each on 8 vCPUs (AMD EPYC, Intel Xeon).", "r²SCAN single point of a reference in our DFT code, 2 runs (2 to 3 atoms): 4 to 9 s each on 8 vCPUs (AMD EPYC).", "G₀W₀ of the host in our DFT code (12 atoms): 8 s on 16 vCPUs (AMD EPYC).", "G₀W₀ of a doped supercell in our DFT code, 4 runs (96 atoms): 74 to 89 s each on 16 vCPUs (AMD EPYC, Intel Xeon)."]}